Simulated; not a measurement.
{"formula": "CrCl2", "space_group": "Pnnm", "property": "surface energy and band edges", "of": {"face": "(1 1 0)", "termination": "Cl, with Cl at 1.25 Å and 2 Cr at 1.63 Å beneath it as cut"}, "method": {"name": "r²SCAN+U (U = 1 eV on Cr) on a slab, with HSE06 for the band edges that are marked so", "program": "dft", "known_error": "Magnets with a gap are untested, and on ten faces of other crystals ionisation energies were on average 0.8 eV too low in r²SCAN and 0.4 eV off in HSE06, and up to 1.7 and 1.1 too low. No slab in those tests had a U."}, "notes": ["The slab was started in the crystal's magnetic order, and no other was tried at the face.", "The moments are sizes, for each element's outermost atoms, however deep those lie. Each is within a sphere whose radius is about 0.4 of its atom's shortest bond, so a change in that bond at the face changes the value by that alone.", "The cut breaks 6.4 Cr–Cl (2.94 Å) bonds per nm², for the two new faces together.", "In the slab's middle, the orbitals that have a U started from the crystal's own filling. Near its faces they went on from a thinner slab's, which had started from that too. The free atoms were slightly shaken. The outer ions' other fillings weren't searched, and one may lie lower.", "The slab is bare and stoichiometric. A learned potential (PET-OMat) chose its cut and starting positions, from which r²SCAN+U relaxed it, with its middle held. A reconstruction may have been missed.", "The remaining notes are on the crystal's structure and ground state.", "In our tests on five chlorides and bromides, the gap in r²SCAN with a U was up to 1.5 eV too narrow.", "r²SCAN+U can choose the wrong magnetic order, or give one to a crystal that really has none."], "caution": "Some of these results are doubtful; see the notes after them.", "structure": {"cell": {"a": 6.046, "b": 6.71, "c": 3.472}, "sites": [["Cr", "2a", 0, 0, 0], ["Cl", "4g", 0.2765, 0.3607, 0]], "relaxed_in": "r²SCAN+U (U = 1 eV on Cr)", "starting_structure": "a measured one from the Crystallography Open Database", "slab": {"atoms": 60, "thickness_A": 22.5, "surface_cell": {"a": 6.94, "b": 9.65, "gamma": 69.4}}}, "values": {"surface_energy_J_per_m2": 0.087, "ionisation_energy_eV": 6.34, "electron_affinity_eV": 4.44, "ionisation_energy_hse06_eV": 7.15, "electron_affinity_hse06_eV": 3.62, "gap_at_face_eV": 1.9, "tensile_surface_stress_averaged_over_directions_N_per_m": 0.1, "outer_atoms_move_out_from_slab_middle_A": {"Cl": -0.04}, "moment_within_spheres_of_topmost_atoms_μB": {"Cr": 3.42}, "their_moment_within_spheres_in_the_crystal_μB": {"Cr": 3.44}}, "ground_state": {"method": "r²SCAN+U", "program": "dft", "energy_above_hull_meV_per_atom": 0, "magnetic_order": "antiferromagnetic"}, "notes_on_the_results": {"notes": ["The face is weakly bound and r²SCAN+U lacks long-range dispersion forces, so its surface energy may be too low.", "In HSE06 the crystal and the slab may have their open shells in different states, so its band edges are less sure.", "The remaining notes are on the crystal's structure and ground state.", "The lowest calculated mixture of competing phases rests on the fitted energy of Cr, with which that metal's compounds are usually off by 0.1 eV for each of its atoms, and seldom by over 0.3. Alloys and other metal-rich compounds of Cr are left out in r²SCAN+U, and one of them might lower the mixture.", "In its magnetic order, a distortion strains the crystal by up to 0.6%, which is averaged out in the structure that is given."]}, "run_times": {"this_property": ["The learned potential PET-OMat, first guess at the structure, which DFT may not use (12 atoms): 8 s on 4 vCPUs (AMD EPYC).", "The learned potential PET-OMat, screening and relaxations of candidate slabs, 3 runs (at most 96 atoms): from 39 s (1 face) to 10 min (14 faces) on 16 vCPUs, summing to 12 min.", "r²SCAN+U relaxation in a fixed cell, 9 runs (spin-polarised): from 9 s (12 atoms, 36 k-points, 4 steps) to 70 s (60 atoms, 6 k-points, cell with vacuum, 6 steps) on 16 vCPUs, summing to 6.1 min.", "r²SCAN+U single point, 5 runs (spin-polarised): from 15 s (12 atoms, 36 k-points) to 50 s (24 atoms, 4 k-points, cell with vacuum) on 4 vCPUs (Intel Xeon), summing to 2.4 min.", "r²SCAN+U single point, 7 runs (spin-polarised, cell with vacuum): from 17 s (24 atoms, 12 k-points) to 80 s (60 atoms, 9 k-points) on 16 vCPUs, summing to 4.7 min.", "r²SCAN+U single point with band energies, 3 runs (spin-polarised, cell with vacuum): from 72 s (36 atoms, 12 k-points, bands at 20 k-points) to 3.9 min (60 atoms, 9 k-points, bands at 17 k-points) on 16 vCPUs (Intel Xeon), summing to 6.4 min.", "r²SCAN+U single point with band energies (12 atoms, 30 k-points, bands at 1 k-point, spin-polarised): 15 s on 4 vCPUs (Intel Xeon).", "HSE06 single point with band energies (12 atoms, 30 k-points, bands at 3 k-points, spin-polarised): 15 s on 16 vCPUs (AMD EPYC).", "HSE06 single point, 3 runs (4 k-points, spin-polarised, cell with vacuum): from 6.2 min (24 atoms) to 22 min (36 atoms) on 16 vCPUs, summing to 37 min.", "Together these used 18 vCPU-hours.", "These runs were for 3 cuts of its faces together."]}}